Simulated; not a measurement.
{"formula": "SiC", "space_group": "P6_3mc", "property": "core-level shift in X-ray photoemission", "of": {"line": "Si 2p", "reference": "silicon, in space group 227"}, "method": {"name": "r²SCAN without spin–orbit coupling, with a core electron taken out of one atom in a supercell of 72 atoms, and the valence electrons relaxed (ΔSCF). Our own script subtracts the reference crystal's result", "program": "VASP 6.6.1, with our DFT code and pydefect 0.10.1 for a charged supercell's images", "known_error": "In our tests on 31 lines of mostly covalent crystals with a gap and no oxygen or halogen, it missed the measured shifts by 0.3 eV on average, usually too high, and by about 0.9 in diamond, AlN and ZnS, while in ionic oxides most shifts were about 1 eV too high."}, "notes": ["The hole leaves the supercell charged. The screening part includes a correction of +0.34 eV for its periodic images, with the electrons' permittivity of 6.5 to 6.8 that our DFT code gives in r²SCAN.", "Counted from the valence band's top, as the known error's measurements of such crystals are too, a shift tells as much of that top as of the atom's charge. Counted from the Fermi level, as most spectra are, the line would lie higher by up to that top's real distance from the conduction band. The top is r²SCAN's, whose error differs between kinds of state, so a small shift between two crystals with unlike tops may be the functional's.", "The reference is counted from its valence band's top, so the shift is higher than it would be from its Fermi level, by up to its gap. The reference's hole is corrected for its periodic images, and that is subtracted with it.", "A positive shift is a higher binding energy than the reference's. The initial-state part is from the level's depth in the ground state, and the screening part is positive where the hole is screened less well than in the reference. Satellites, vibrations and surfaces are left out.", "The level's depth is from the crystal's own cell, and the screening part from two runs of the supercell with the same settings, with the hole and without. There the hole's atom is a species of its own, and the others may have softer PAW files.", "The reference was calculated at its measured structure.", "The remaining notes are on the crystal's structure and ground state.", "The gap in r²SCAN is typically 20 to 30% too narrow, by our tests."], "caution": "The crystal's structure or ground state is in some doubt; see the notes after the results.", "values": {"binding_energy_from_the_valence_band_top_eV": 99.23, "binding_energy_shift_eV": 0.44, "initial_state_part_eV": -0.38, "screening_part_eV": 0.82, "counted_from": "the valence band's top", "reference_counted_from": "the valence band's top"}, "structure": {"cell": {"a": 3.075, "c": 5.048}, "sites": [["Si", "2b", "1/3", "2/3", 0], ["C", "2b", "1/3", "2/3", 0.3758]], "relaxed_in": "r²SCAN", "starting_structure": "a measured one from the Crystallography Open Database"}, "ground_state": {"method": "r²SCAN", "program": "our DFT code", "energy_above_hull_meV_per_atom": 0, "magnetic_order": "none"}, "notes_on_the_results": {"notes": ["The remaining notes are on the crystal's structure and ground state.", "Another structure of this formula is level with the crystal within the error of its estimate. The estimate rests on a stored DFT result in VASP's r²SCAN, shifted by a fit to the scale of our DFT code's r²SCAN. Only the shift depends on a structure that a learned potential relaxed."]}, "run_times": {"this_property": ["Our DFT code, r²SCAN DFPT permittivity and Born charges with their ground state, 2 runs (further k-points of its own for the field's response): 3 s (2 atoms, 9×9×9 k-mesh) and 9 s (4 atoms, 600 k-points) on 4 vCPUs (AMD EPYC).", "pydefect, image-charge correction, 2 runs: 2 s each on 4 vCPUs (AMD EPYC).", "Its runs, timed or not, include those on its reference."]}}